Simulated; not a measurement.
{"formula": "NdBi2O4I", "space_group": "P4/mmm", "property": "effective masses", "method": {"name": "r²SCAN without spin–orbit coupling or phonons, as the bare bands' conductivity masses, averaged over each edge's carriers at 300 K", "program": "Our DFT code and BoltzTraP2 26.3.1 (and our DFT code for the ground state's spin–orbit coupling)", "known_error": "Without spin–orbit coupling, masses in compounds of Tl, Pb, Bi, Po or At can be far off, and in our tests on two lead chalcogenides were about four times the measured ones or more."}, "notes": ["A carrier's mass is the harmonic mean over directions.", "The distance to the next band is the least at one k-point, among the states within 0.1 eV of the edge.", "Spin–orbit coupling on its heavy atoms can change the masses markedly.", "Real 4f levels, which are left out, can lie within the gap, and then take the place of a band edge.", "The remaining notes are on the crystal's structure and ground state.", "Nd is calculated as trivalent, with its 4f electrons held in the core, so their moment and levels are left out. Its PAW file is pslibrary's, regenerated with an added f projector that was set by agreement with VASP.", "The gap in r²SCAN is typically 20 to 30% too narrow, by our tests.", "With spin–orbit coupling a gap in r²SCAN is usually too narrow, so it needn't be nearer the real one than the gap without."], "structure": {"cell": {"a": 3.978, "c": 9.744}, "sites": [["Nd", "1a", 0, 0, 0], ["Bi", "2h", 0.5, 0.5, 0.2587], ["O", "4i", 0, 0.5, 0.1499], ["I", "1b", 0, 0, 0.5]], "relaxed_in": "r²SCAN", "starting_structure": "a measured one from the Crystallography Open Database"}, "values": {"electron_mass_mₑ": 0.24, "electron_masses_by_direction_mₑ": null, "electron_density_of_states_mass_mₑ": 0.27, "effective_density_of_conduction_states_at_300_K_per_cm3": 3.4e+18, "conduction_bottom_at": "Γ", "distance_to_the_next_conduction_band_eV": 1.65, "hole_mass_mₑ": 0.85, "hole_masses_by_direction_mₑ": null, "hole_density_of_states_mass_mₑ": 3.3, "effective_density_of_valence_states_at_300_K_per_cm3": 1.5e+20, "valence_top_at": "X", "distance_to_the_next_valence_band_eV": 0.17}, "ground_state": {"method": "r²SCAN", "program": "Our DFT code, and our DFT code for spin–orbit coupling", "energy_above_hull_meV_per_atom": 0, "magnetic_order_without_4f_moments": "none"}, "notes_on_the_results": {"notes": ["The remaining notes are on the crystal's structure and ground state.", "The earlier builds can't add it with PAW files that hold 4f electrons in the core. The two runs' gaps are 1.24 eV with the coupling and 1.64 eV without it, and the gap that is given adds that change to the ground state's own."]}, "run_times": {"this_property": ["Our DFT code, r²SCAN single point with band energies, 2 runs (8 atoms, 64 k-points): 9 s (bands at 50 k-points) and 17 s (bands at 182 k-points) on 4 vCPUs (AMD EPYC).", "Our DFT code, r²SCAN single point with band energies, 4 runs (8 atoms, 64 k-points): from 8 s (bands at 255 k-points) to 9 s (bands at 320 k-points) on 16 vCPUs (AMD EPYC), summing to 34 s.", "BoltzTraP2, band interpolation and Boltzmann transport (8 atoms, 3 bands, 693 irreducible k-points): 24 s on 4 vCPUs (AMD EPYC).", "Together these used 12 vCPU-minutes."]}}